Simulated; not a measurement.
{"series": "CH4* → CH3* + H* on CoSi₂(111)", "what_changes": "the layer that covers the face", "about": "These values are gathered from the members' own records, and the series may have further members that aren't given here. A pair of members is compared in the methods that have both. The methods disagree on it if two put it in opposite orders, each by more than any stated margin, and it's otherwise too close to tell if one is within that margin. Signs are counted likewise. A percentage is null where the mean size is within the margin. Agreement between methods doesn't show that they're right.", "quantities": [{"quantity": "the top above the free molecule, in eV", "methods_and_checks": ["Plane-wave PAW DFT. rev-vdW-DF2 made the structures and vibrations, from starts that learned potentials proposed, and r²SCAN+rVV10, optB88-vdW and RPBE are single points on those structures. optB88-vdW is close kin to rev-vdW-DF2, so their agreement shows little. RPBE has no dispersion, so it binds large fragments too weakly, to the slab and to each other. A star marks what is adsorbed. Energies are electronic, with no zero-point energy unless they say so. PET-MAD ran with D3 dispersion. A covered cell keeps its whole layer, and no barrier to getting through that is counted. Against 15 barriers of small molecules on Ru, Rh, Ir and NiAl, derived from measurements (three are those of functionals that match molecular beams, one of them RPBE), the mean absolute error was 0.41 eV (46% of the mean size) in rev-vdW-DF2, 0.50 (55%) in r²SCAN+rVV10, 0.35 (39%) in optB88-vdW and 0.16 (18%) in RPBE. On average rev-vdW-DF2 put the 7 from the gas 0.56 eV (77%) too low, the 5 splittings on the surface 0.29 eV (31%) too low and the 3 recombinations 0.28 eV (22%) too high. In rev-vdW-DF2, 29 differences between them of over 0.2 eV (0.87 on average) were 58% off, and 86% had the right sign. So rev-vdW-DF2 missed our pass mark (0.2 eV and 25%, with differences under 50% off and 85% right in sign). RPBE met it. Trends between faces are barely tested. No measured case had a halogen, a precursor or a large ligand, or was on Mo or a silicide. That check is of clean faces. Among spectators only two values were checked, water's binding among O on Ru and CO's barrier to burning among O on Rh (with 0.44 of a layer, against the measured 0.5), and the mean absolute error was 0.18 eV (20% of the mean size) in rev-vdW-DF2, 0.33 (37%) in r²SCAN+rVV10, 0.18 (21%) in optB88-vdW and 0.27 (30%) in RPBE. These are too few for a pass."], "members": [{"member": "none", "rev-vdW-DF2": 1.15, "r²SCAN+rVV10": 1.01, "optB88-vdW": 1.24, "RPBE": 1.62}, {"member": "CH3*, 6 in the cell, or 5.4 a nm²", "note": "Its own record lists doubts.", "rev-vdW-DF2": 1.22, "r²SCAN+rVV10": 1.15, "optB88-vdW": 1.28, "RPBE": 1.78}], "agreement": {"margin": 0.05, "all methods but RPBE": {"on_each_member's_sign": {"agree": 2, "disagree": 0}, "on_each_pair's_order": {"agree": 0, "disagree": 0, "too_close_to_tell": 1}}, "all methods": {"on_each_member's_sign": {"agree": 2, "disagree": 0}, "on_each_pair's_order": {"agree": 0, "disagree": 0, "too_close_to_tell": 1}}, "r²SCAN+rVV10 against rev-vdW-DF2": {"on_each_member's_sign": {"agree": 2, "disagree": 0}, "on_each_pair's_order": {"agree": 1, "disagree": 0}, "mean_difference": -0.105, "mean_absolute_difference_as_percent_of_the_mean_size": 8.9, "mean_absolute_difference_in_changes_between_members_as_percent_of_their_mean_size": 100.0}, "optB88-vdW against rev-vdW-DF2": {"on_each_member's_sign": {"agree": 2, "disagree": 0}, "on_each_pair's_order": {"agree": 0, "disagree": 0, "too_close_to_tell": 1}, "mean_difference": 0.075, "mean_absolute_difference_as_percent_of_the_mean_size": 6.3, "mean_absolute_difference_in_changes_between_members_as_percent_of_their_mean_size": 42.9}, "RPBE against rev-vdW-DF2": {"on_each_member's_sign": {"agree": 2, "disagree": 0}, "on_each_pair's_order": {"agree": 1, "disagree": 0}, "mean_difference": 0.515, "mean_absolute_difference_as_percent_of_the_mean_size": 43.5, "mean_absolute_difference_in_changes_between_members_as_percent_of_their_mean_size": 128.6}}}]}